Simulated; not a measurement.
{"material": "A free film of polar orthorhombic (Pca2₁) ZrO2 with (010) faces, 6 layers of cations thick, in a 2×1 cell, at its crystal's own lattice, bare, doped with 1 × (2 Gd for Zr and 1 O vacancy) in the cell", "series": ["A free film of ZrO2, 6 layers of cations thick, with 4 in each, at its crystal's own lattice, doped with 1 × (2 Gd for Zr and 1 O vacancy) in the cell. What changes is the phase and its face.", "A free film of a compound in the phase polar orthorhombic (Pca2₁) with (010) faces, 6 layers of cations thick, in a 2×1 cell, at its crystal's own lattice, bare, doped with 1 × (2 Gd for the host's cation and 1 O vacancy) in the cell. What changes is the compound.", "A free film of polar orthorhombic (Pca2₁) ZrO2 with (010) faces, 6 layers of cations thick, in a 2×1 cell, at its crystal's own lattice, bare, doped with 1 × (a dopant's neutral group) in the cell. What changes is the dopant."], "method": "Plane-wave PAW DFT in VASP 6.6.1, with static nuclei and a 600 eV cutoff, on a neutral periodic film of Zr22Gd2O47 with 14 Å of vacuum and a dipole correction. It was cut from the crystal's r²SCAN+rVV10 structure (indexed on a cell of 5.273, 5.062 and 5.085 Å at 90.0°, 90.0° and 90.0°), with a face of 10.169 × 5.273 Å at 90.0°. The 4f shell of Gd is held in the core. Energies are on a 1×2 k-mesh that is shifted off Γ. Levels are on a 1×2 one with Γ, which can miss a band's edge, and so are HSE06's energies, as differences from r²SCAN+rVV10's. One-shot HSE06 is HSE06's energy and levels on r²SCAN+rVV10's orbitals, without self-consistency. There is no vibrational energy, substrate or electrode. The cell has 24 cation sites, 4 in each layer, so the dopants aren't dilute. At each depth the learned potential PET-MAD, with an electrostatic term of ours, searched their sites and surroundings, from the undoped film's r²SCAN+rVV10 structure. The dopants stay in the named layers of cations, or for an anion beside them, and anything that only balances their charge may lie about a layer further. The middle is only 2 layers under a face's, so it isn't the bulk. It is both central layers, which dopants may share, so the sign of the vacuum's step there can depend on which the search took. r²SCAN+rVV10 relaxed the lowest few, with every atom free and steps from PET-MAD, and the other functionals' values are single points on the lowest that keeps the phase, or failing that the lowest. For the solution energy the undoped film takes up 2 cations of bixbyite Gd2O3 and gives off 2 cations of monoclinic ZrO2. By our own mark, a doped film keeps its phase if the bonds of the half of its cations that lie furthest from the dopants are, as vectors, within 0.16 Å of the undoped film's on average.", "known_errors": ["r²SCAN+rVV10's segregation energies, against 4 estimated from annealed surfaces (Y in ZrO2 and Al2O3, Ca in MgO and Mg in Al2O3): 143% off on average (our mark is 50%), and 3 are too large in size; 4 of 4 have the right sign. This missed our marks. Their trends across dopants, and the solution energies, are unchecked.", "The crystals' ionisation energies in HSE06, one-shot or self-consistent, against 9 from photoemission on oxides and GaN: 7% off on average (our mark is 10%), and 3 are too large in size; the changes between them are 71% off (mark 50%), and 24 of 27 go the right way. This missed our marks.", "A search with twice the effort, from another seed, found a lower form, by over 0.05 eV a cell, in 3 of 35 of the dopants' depths that keep their phase. The largest gain was 1.05 eV a cell, or 70% of their mean solution energy.", "In PBEsol, Quantum ESPRESSO's energies for each area differ from VASP's by 1.1% on average, in 82 of our bare films.", "On average over the 319 of our bare ZrO2 films that had both, one-shot HSE06 differs from self-consistent HSE06 by 0.2% in the energy for each area, +0.05 eV (+0.6%) in the ionisation energy and +0.12 eV (+2.4%) in the gap.", "A dopant's own empty level may be further off. One-shot gaps are wider than self-consistent ones by 10% in TiO2, 32% in CeO2, and within 5% of them in our other compounds that had both.", "A doped film often has several nearly tied forms, and which is lowest can change the vacuum's step by 1 eV, or as much as its whole size."], "doubts": ["Some of these results are doubtful; see the notes after them."], "thickness_at_the_crystal's_density_nm": 1.52, "segregation_energy_eV_per_Gd": {"about": "The film's energy with the dopants there, over that with them in its middle.", "in the top layer": {"r²SCAN+rVV10": 0.105, "r²SCAN": 0.184, "PBEsol": 0.186, "LDA": 0.064, "one-shot HSE06": 0.214, "methods_agree_on_the_sign": "yes"}, "in the second layer": {"r²SCAN+rVV10": -0.091, "r²SCAN": -0.115, "PBEsol": -0.083, "LDA": -0.013, "one-shot HSE06": -0.131, "methods_agree_on_the_sign": "too close to tell"}}, "about_the_edges": "Against the vacuum beside each face. The film's own edges are its last filled and first empty levels, wherever in the film they lie.", "the_undoped_film's_own_edges_eV": {"r²SCAN+rVV10": {"top": {"ionisation_energy": 7.99, "electron_affinity": 3.94}, "bottom": {"ionisation_energy": 7.99, "electron_affinity": 3.94}, "gap": 4.05}, "one-shot HSE06": {"top": {"ionisation_energy": 8.76, "electron_affinity": 3.5}, "bottom": {"ionisation_energy": 8.76, "electron_affinity": 3.5}, "gap": 5.26}}, "about_the_sites": "Coordinations are Hoppe's effective ones, with their weighted bond lengths, and charges are Bader's. A vacancy's place is the undoped film's O site that is left over when the others are paired with the doped film's anions. Those often move so that two or more sites share the vacancy, and another of them, a few Å away, could then as well have been given.", "with_the_dopants": {"in the top layer": {"search": "PET-MAD relaxed 1003 starts, of which 6 left the phase, and r²SCAN+rVV10 relaxed 5. Of PET-MAD's starts, 6 came from the forms that like dopants or hosts take. The others ended +0.01, +0.01, +0.07 and +0.15 eV from this one.", "r²SCAN+rVV10_change_in_the_bonds_far_from_them_A": 0.02, "that_change_in_each_layer_from_the_top_A": [0.69, 0.29, 0.11, 0.03, 0.01, 0.01], "solution_energy_eV_per_Gd": {"r²SCAN+rVV10": -0.118, "r²SCAN": -0.028, "PBEsol": -0.051, "LDA": -0.221, "one-shot HSE06": 0.011, "methods_agree_on_the_sign": "too close to tell"}, "change_from_the_undoped_film_in_the_top's_vacuum_over_the_bottom's_eV": {"r²SCAN+rVV10": -1.63, "r²SCAN": -1.64, "PBEsol": -1.5, "LDA": -1.5}, "the_film's_own_edges_eV": {"r²SCAN+rVV10": {"top": {"ionisation_energy": 6.36, "electron_affinity": 2.52}, "bottom": {"ionisation_energy": 7.99, "electron_affinity": 4.15}, "gap": 3.84}, "one-shot HSE06": {"top": {"ionisation_energy": 7.12, "electron_affinity": 2.28}, "bottom": {"ionisation_energy": 8.76, "electron_affinity": 3.91}, "gap": 4.85}}, "r²SCAN+rVV10_sites": [{"what": "Gd", "depth_under_the_top_layer_A": -0.06, "coordination": 5.0, "bond_A": 2.223, "bader_charge_e": 2.06}, {"what": "Gd", "depth_under_the_top_layer_A": -0.08, "distances_to_those_before_A": [3.58], "coordination": 5.0, "bond_A": 2.226, "bader_charge_e": 2.06}, {"what": "O vacancy", "depth_under_the_top_layer_A": -1.28, "distances_to_those_before_A": [2.67, 2.1]}]}, "in the second layer": {"search": "PET-MAD relaxed 825 starts, of which 76 left the phase, and r²SCAN+rVV10 relaxed 5. Of PET-MAD's starts, 7 came from the forms that like dopants or hosts take. The others ended +0.25 (out of the phase), +0.51 (out of the phase), +0.63 and +0.73 eV from this one.", "r²SCAN+rVV10_change_in_the_bonds_far_from_them_A": 0.08, "that_change_in_each_layer_from_the_top_A": [1.03, 0.85, 0.43, 0.15, 0.05, 0.02], "solution_energy_eV_per_Gd": {"r²SCAN+rVV10": -0.314, "r²SCAN": -0.328, "PBEsol": -0.32, "LDA": -0.299, "one-shot HSE06": -0.335, "methods_agree_on_the_sign": "yes"}, "change_from_the_undoped_film_in_the_top's_vacuum_over_the_bottom's_eV": {"r²SCAN+rVV10": -0.56, "r²SCAN": -0.55, "PBEsol": -0.48, "LDA": -0.49}, "the_film's_own_edges_eV": {"r²SCAN+rVV10": {"top": {"ionisation_energy": 7.44, "electron_affinity": 3.42}, "bottom": {"ionisation_energy": 8.01, "electron_affinity": 3.99}, "gap": 4.02}, "one-shot HSE06": {"top": {"ionisation_energy": 8.21, "electron_affinity": 3.01}, "bottom": {"ionisation_energy": 8.77, "electron_affinity": 3.57}, "gap": 5.21}}, "r²SCAN+rVV10_sites": [{"what": "Gd", "depth_under_the_top_layer_A": 2.52, "coordination": 7.7, "bond_A": 2.397, "bader_charge_e": 2.18}, {"what": "Gd", "depth_under_the_top_layer_A": 2.65, "distances_to_those_before_A": [4.96], "coordination": 6.5, "bond_A": 2.343, "bader_charge_e": 2.14}, {"what": "O vacancy", "depth_under_the_top_layer_A": 1.83, "distances_to_those_before_A": [4.11, 2.22]}]}, "in the middle": {"search": "PET-MAD relaxed 1249 starts, of which 291 left the phase, and r²SCAN+rVV10 relaxed 4. Of PET-MAD's starts, 10 came from the forms that like dopants or hosts take. The others ended -0.46 (out of the phase), -0.12 (out of the phase) and +0.01 eV from this one.", "r²SCAN+rVV10_change_in_the_bonds_far_from_them_A": 0.11, "that_change_in_each_layer_from_the_top_A": [0.01, 0.03, 0.08, 0.52, 0.79, 0.32], "solution_energy_eV_per_Gd": {"r²SCAN+rVV10": -0.223, "r²SCAN": -0.212, "PBEsol": -0.236, "LDA": -0.285, "one-shot HSE06": -0.203, "methods_agree_on_the_sign": "yes"}, "change_from_the_undoped_film_in_the_top's_vacuum_over_the_bottom's_eV": {"r²SCAN+rVV10": 0.11, "r²SCAN": 0.11, "PBEsol": 0.07, "LDA": 0.08}, "the_film's_own_edges_eV": {"r²SCAN+rVV10": {"top": {"ionisation_energy": 8.0, "electron_affinity": 4.43}, "bottom": {"ionisation_energy": 7.88, "electron_affinity": 4.31}, "gap": 3.57}, "one-shot HSE06": {"top": {"ionisation_energy": 8.76, "electron_affinity": 3.99}, "bottom": {"ionisation_energy": 8.65, "electron_affinity": 3.88}, "gap": 4.77}}, "r²SCAN+rVV10_sites": [{"what": "Gd", "depth_under_the_top_layer_A": 7.68, "coordination": 7.4, "bond_A": 2.342, "bader_charge_e": 2.12}, {"what": "Gd", "depth_under_the_top_layer_A": 7.66, "distances_to_those_before_A": [4.85], "coordination": 6.9, "bond_A": 2.31, "bader_charge_e": 2.12}, {"what": "O vacancy", "depth_under_the_top_layer_A": 9.09, "distances_to_those_before_A": [1.78, 4.79]}]}}, "r²SCAN+rVV10_structure_with_the_dopants_in_the_second_layer": {"cell_A": [[10.169, 0.0, 0.0], [0.0, 5.273, 0.0], [0.0, 0.0, 29.2]], "fractional_positions": {"O": "0.0749 0.6209 0.7611; 0.2739 0.1154 0.7596; 0.7482 0.5867 0.7576; 0.4148 0.5930 0.7477; 0.5670 0.1107 0.7120; 0.0486 0.3094 0.6917; 0.2509 0.7298 0.6775; 0.7609 0.3922 0.6731; 0.3205 0.2362 0.6708; 0.9296 0.7964 0.6697; 0.5212 0.6876 0.6672; 0.5103 0.3197 0.5916; 0.0104 0.3189 0.5895; 0.2377 0.7567 0.5858; 0.7355 0.7479 0.5853; 0.2554 0.2681 0.5831; 0.7614 0.2468 0.5829; 0.4845 0.8097 0.5818; 0.9877 0.8055 0.5802; 0.4908 0.2446 0.5030; 0.9925 0.2363 0.5007; 0.7383 0.3233 0.4988; 0.2504 0.8154 0.4979; 0.2383 0.3301 0.4969; 0.7494 0.8140 0.4949; 0.5009 0.7451 0.4932; 0.0025 0.7346 0.4925; 0.3016 0.1462 0.4230; 0.5482 0.3891 0.4209; 0.7812 0.1692 0.4193; 0.0244 0.3293 0.4136; 0.0498 0.8428 0.4049; 0.7930 0.6652 0.3998; 0.5349 0.8747 0.3995; 0.2876 0.6496 0.3972; 0.4873 0.2769 0.3353; 0.2401 0.2590 0.3349; 0.7447 0.8989 0.3268; 0.9825 0.7535 0.3247; 0.9874 0.2573 0.3227; 0.4926 0.7726 0.3124; 0.2369 0.7776 0.3114; 0.7225 0.4032 0.3034; 0.2073 0.3140 0.2493; 0.4854 0.3020 0.2451; 0.9874 0.8621 0.2399; 0.7058 0.8736 0.2389", "Zr": "0.2175 0.4325 0.7296; 0.9193 0.5622 0.7233; 0.5995 0.4796 0.7206; 0.3866 0.9398 0.7164; 0.3658 0.5358 0.6232; 0.8701 0.5316 0.6183; 0.3637 0.0272 0.5426; 0.1203 0.5364 0.5418; 0.6113 0.5364 0.5405; 0.8661 0.0179 0.5389; 0.1280 0.0429 0.4586; 0.8692 0.5035 0.4556; 0.6157 0.0539 0.4554; 0.3773 0.5028 0.4532; 0.8977 0.0203 0.3714; 0.3628 0.9808 0.3633; 0.1088 0.5334 0.3613; 0.6225 0.5773 0.3612; 0.3573 0.4608 0.2861; 0.6070 0.0933 0.2816; 0.1081 0.0443 0.2804; 0.8384 0.6917 0.2736", "Gd": "0.1158 0.0253 0.6362; 0.6285 0.0378 0.6317"}}, "notes_on_the_results": {"doubts": ["PET-MAD hasn't shown that the film with the dopants in the second layer returns to its phase with the host's own atoms put back, so its values may include a lasting rearrangement of the host.", "The film with the dopants in the middle is only metastable. Another, in which the bonds far from them change by 0.40 Å, lies 0.46 eV a cell lower in r²SCAN+rVV10. No barrier towards the lower film was calculated, so this one may only rest on a shoulder on the way there.", "PET-MAD hasn't shown that the film with the dopants in the middle returns to its phase with the host's own atoms put back, so its values may include a lasting rearrangement of the host.", "With the dopants in the middle, the bonds of a face's layer change by 0.32 Å, though the film passes our mark, so the values that count from it include that rearrangement.", "The undoped film may have such a lower form too, whether or not its own record has found one, so this doesn't show that the dopants cause it."]}, "run_times": ["a crystal's r²SCAN+rVV10 relaxation in VASP, with steps from PET-MAD, 10 runs (12 to 24 atoms): 274 to 1,537 s each on 16 vCPUs (AMD EPYC, Intel Xeon).", "a search of the faces with the learned potential PET-MAD, 4 runs (36 to 72 atoms): 146 to 364 s each on 16 vCPUs (AMD EPYC, Intel Xeon).", "a film's r²SCAN+rVV10 relaxation in VASP, with steps from PET-MAD, 19 runs (36 to 72 atoms): 512 to 1,908 s each on 16 vCPUs (AMD EPYC, Intel Xeon).", "a crystal's r²SCAN+rVV10 relaxation in VASP, with steps from PET-MAD, 2 runs (12 atoms): 330 to 446 s each on 8 vCPUs (Intel Xeon).", "a search of the dopants' sites with the learned potential PET-MAD, 12 runs (71 atoms): 302 to 1,693 s each on 32 vCPUs (AMD EPYC, Intel Xeon).", "a search of the dopants' sites with the learned potential PET-MAD, 9 runs (71 atoms): 25 to 125 s each on 8 vCPUs (AMD EPYC, Intel Xeon).", "a film's single points in VASP, in r²SCAN+rVV10, r²SCAN, PBEsol and the LDA, with Bader's charges by critic2, 4 runs (71 to 72 atoms): 1,476 to 2,352 s each on 16 vCPUs (AMD EPYC, Intel Xeon).", "a film's one-shot HSE06 single point in VASP, after one in r²SCAN+rVV10, 4 runs (71 to 72 atoms): 926 to 1,283 s each on 16 vCPUs (AMD EPYC, Intel Xeon).", "a crystal's single points in VASP, in r²SCAN+rVV10, r²SCAN, PBEsol and the LDA, with Bader's charges by critic2 (24 atoms): 332 s on 8 vCPUs (AMD EPYC).", "a crystal's one-shot HSE06 single point in VASP, after one in r²SCAN+rVV10, 2 runs (24 to 40 atoms): 114 to 790 s each on 16 vCPUs (AMD EPYC, Intel Xeon).", "a crystal's r²SCAN+rVV10 relaxation in VASP, with steps from PET-MAD (40 atoms): 1,020 s on 32 vCPUs (Intel Xeon).", "a crystal's single points in VASP, in r²SCAN+rVV10, r²SCAN, PBEsol and the LDA, with Bader's charges by critic2 (40 atoms): 700 s on 32 vCPUs (AMD EPYC).", "a crystal's single points in VASP, in r²SCAN+rVV10, r²SCAN, PBEsol and the LDA, with Bader's charges by critic2 (12 atoms): 179 s on 16 vCPUs (AMD EPYC).", "a crystal's one-shot HSE06 single point in VASP, after one in r²SCAN+rVV10 (12 atoms): 197 s on 8 vCPUs (AMD EPYC)."]}